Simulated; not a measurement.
{"formula": "Nb2CrFe3", "space_group": "P6_3/mmc", "property": "magnetic ground state among collinear orders", "method": {"name": "r²SCAN", "program": "dft", "known_error": "On metals of V to Ni other than oxides and halides in our tests, it told rightly whether a magnet has a net moment or is an antiferromagnet in 82 of 96, made strong magnets' net moments 14% too large on average, and gave moments to 13 of 22 that have no magnetic order. Its competing phases and elements may have used any of our builds. Put on one zero, their energies agreed within 0.13 meV per atom in nine of ten, but about one magnetic run in fifty ended in another state."}, "notes": ["The moments are spins alone, and a site's is that within a sphere whose radius is about 0.4 of its atom's shortest bond.", "The polarisation is averaged over about 0.1 eV.", "Moments that are too large can reverse the polarisation's sign, as they do in iron.", "r²SCAN puts the magnetic metals Cr, Fe and Co too low in energy beside many of their compounds, so one that has been made can seem unstable, most of all where that element is among its competing phases.", "In our tests r²SCAN made most magnetic metals' net moments too large, a few by over half. A weak moment can be several times too large, and even a large one may not be real."], "caution": "Some of these results are doubtful; see the notes after them.", "structure": {"cell": {"a": 4.85, "c": 8.047}, "sites": [["Nb", "4f", "1/3", "2/3", 0.06], ["Cr", "2a", 0, 0, 0], ["Fe", "6h", 0.8312, 0.6624, 0.25]], "relaxed_in": "r²SCAN", "starting_structure": "a calculated one from the Alexandria database"}, "values": {"magnetic_order": "ferrimagnetic", "kind_of_order_is_decided_in_this_method": true, "net_moment_μB_per_formula_unit": 0.82, "magnetisation_T": 0.12, "site_moments_μB": {"Nb": [-0.17, -0.26], "Cr": 1.37, "Fe": [2.39, -2.39]}, "spin_polarisation_at_fermi_level_percent": 32, "list_of_orders": [{"order": "the ground state's order (spins opposed in none of the Fe–Fe pairs at 2.40 Å, half of the Cr–Fe pairs at 2.46 Å and none of the Cr–Cr pairs at 3.99 Å)", "energy_meV_per_magnetic_atom": -26}, {"order": "spins opposed in none of the Fe–Fe pairs at 2.40 Å, half of the Cr–Fe pairs at 2.46 Å and all of the Cr–Cr pairs at 3.99 Å", "energy_meV_per_magnetic_atom": -22}, {"order": "Cr opposed to Fe (spins opposed in none of the Fe–Fe pairs at 2.40 Å, all of the Cr–Fe pairs at 2.46 Å and none of the Cr–Cr pairs at 3.99 Å)", "energy_meV_per_magnetic_atom": 0}]}, "ground_state": {"method": "r²SCAN", "program": "dft", "energy_above_hull_meV_per_atom": 46}, "notes_on_the_results": {"notes": ["By their coarse meshes of k-points, the list's energies can be several meV off.", "Spins are parallel out to 2.39 Å, and opposed in half of the Cr–Fe pairs at 2.46 Å.", "This is the lowest state found from 31 collinear starts. The list's distances and energies, per Cr or Fe atom, are from rougher runs with fewer k-points, on the structure relaxed from parallel spins. With the two compared states relaxed and with the full k-points, this state lies 32 meV per Cr or Fe atom below the state that parallel spins led to. Some spins of a parallel start turned over by themselves, so there is no relaxed parallel state to compare with. The list leaves out further states, from +57 up.", "By our own fit to the orders' energies, the couplings compete. So a non-collinear order, which this search leaves out, may be lower.", "In its magnetic order, a distortion shifts atoms by up to 0.03 Å, which is averaged out in the structure that is given."]}}